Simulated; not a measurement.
{"formula": "V6CrFe", "space_group": "Cmmm", "property": "relaxed structure and formation energy", "method": {"name": "r²SCAN", "program": "dft", "known_error": "On magnetic metals in our tests, it missed measured formation enthalpies by 0.08 eV per atom and volumes by 2% on average. Its competing phases and elements may have used any of our builds. Put on one zero, their energies agreed within 0.13 meV per atom in nine of ten, but about one magnetic run in fifty ended in another state."}, "notes": ["A learned potential took the relaxation's first steps, and DFT finished it. No distortion of lower symmetry was looked for, except any that an order of spins or orbitals brings, so the crystal may be unstable against one.", "The hull is built from a list of measured and predicted phases of these elements, in the same method. Most of those were relaxed by a learned potential and then loosely by DFT, which in a few left the potential's cell as it was.", "In our tests the cohesive energies of 22 transition metals missed by 0.4 eV per atom on average, and a compound carries its elements' errors in proportion.", "The states at the Fermi level are averaged over about 0.1 eV.", "A label such as V1 counts that element's sites, in the structure's order.", "The formation energy is relative to bcc V, antiferromagnetic bcc Cr and ferromagnetic bcc Fe.", "Our list of phases has no other structure of this formula, so none was compared.", "r²SCAN puts the magnetic metals Cr, Fe and Co too low in energy beside many of their compounds, so one that has been made can seem unstable, most of all where that element is among its competing phases. In our tests, the formation energies of CoSb, Co₂P, Zr₂Co, HfCo₂, FeGe, FeSi and Cr₃Si lay about 0.1 to 0.2 eV per atom above measured ones, but those of Pt's alloys with Cr or Fe (CrPt₃, FePt, FePt₃ and Fe₃Pt) lay about as far below.", "r²SCAN can give a metal moments that are too large, or that the real one lacks, and can choose the wrong order."], "values": {"formation_energy_eV_per_atom": -0.026, "energy_above_hull_meV_per_atom": 20, "cohesive_energy_eV_per_atom": 4.55, "band_gap_eV": 0.0, "states_at_fermi_level_per_eV_per_atom": 0.76, "unenhanced_sommerfeld_coefficient_mJ_per_K2_per_mol_of_atoms": 1.8, "density_g_per_cm3": 6.76, "volume_Å3_per_atom": 12.7, "magnetic_order": "antiferromagnetic", "kind_of_order_is_decided_in_this_method": true, "net_moment_μB_per_formula_unit": 0.0, "dimensions_of_bonding": 3, "is_polar": false, "nearest_neighbours_Å": {"V–V": 2.48, "V–Cr": 2.5, "V–Fe": 2.5}, "neighbours": {"V1": "2 Cr at 2.50 Å, 2 Fe at 2.50 Å and 10 V (4 at 2.60, 2 at 2.93 and 4 at 2.95 Å)", "V2": "10 V (4 at 2.48 to 2.51 and 6 at 2.93 to 2.95 Å), 2 Fe at 2.60 Å and 2 Cr at 2.60 Å", "V3": "10 V (8 at 2.48 to 2.60 and 2 at 2.93 Å), 2 Cr at 2.94 Å and 2 Fe at 2.96 Å", "Cr": "12 V (4 at 2.50, 4 at 2.60 and 4 at 2.94 Å) and 2 Fe at 2.93 Å", "Fe": "12 V (4 at 2.50, 4 at 2.60 and 4 at 2.96 Å) and 2 Cr at 2.93 Å"}, "lowest_mixture_of_other_formulas": [{"formula": "V4CrFe", "space_group": "C2/m", "share_of_atoms": 0.635, "formation_energy_eV_per_atom": -0.057, "structure_is_by_analogy": true}, {"formula": "V17Fe", "space_group": "Cmmm", "share_of_atoms": 0.346, "formation_energy_eV_per_atom": -0.027, "structure_is_from": "our own calculations"}, {"formula": "Cr", "share_of_atoms": 0.019}], "energy_above_that_mixture_meV_per_atom": 20}, "structure": {"cell": {"a": 5.859, "b": 8.082, "c": 4.293}, "sites": [["V", "4e", 0.25, 0.25, 0], ["V", "4h", 0.2503, 0, 0.5], ["V", "4j", 0, 0.2481, 0.5], ["Cr", "2a", 0, 0, 0], ["Fe", "2b", 0.5, 0, 0]], "relaxed_in": "r²SCAN", "before_relaxation": {"source": "a calculated one from the Alexandria database", "space_group": "Cmmm", "cell": {"a": 5.874, "b": 8.367, "c": 4.108}, "sites": [["V", "4e", 0.25, 0.25, 0], ["V", "4h", 0.2491, 0, 0.5], ["V", "4j", 0, 0.2494, 0.5], ["Cr", "2a", 0, 0, 0], ["Fe", "2b", 0.5, 0, 0]]}}, "run_times": {"relaxation_and_ground_state": ["The learned potential PET-OMat, first guess at the structure, which DFT may not use (8 atoms): 13 s on 4 vCPUs (AMD EPYC).", "r²SCAN single point, 4 runs (8 atoms, spin-polarised): from 36 s (90 k-points) to 1.7 min (420 k-points, light settings) on 4 vCPUs (AMD EPYC), summing to 4.2 min.", "r²SCAN relaxation, 5 runs: from 16 s (8 atoms, 420 k-points, 9 steps) to 53 s (16 atoms, 240 k-points, spin-polarised, 9 steps) on 16 vCPUs (AMD EPYC), summing to 2.2 min.", "r²SCAN single point, 42 runs (8 atoms): from 13 s (420 k-points, light settings) to 47 s (420 k-points, spin-polarised, light settings) on 4 vCPUs (AMD EPYC), summing to 20 min.", "r²SCAN single point, 34 runs (spin-polarised): from 11 s (8 atoms, 420 k-points, light settings) to 61 s (16 atoms, 256 k-points, light settings) on 16 vCPUs (AMD EPYC), summing to 13 min.", "r²SCAN single point with band energies (16 atoms, 420 k-points, bands at 202 k-points, spin-polarised): 47 s on 16 vCPUs (AMD EPYC).", "Together these used 5.9 vCPU-hours."]}}